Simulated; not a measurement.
{"formula": "C3H4N9O3Rb", "space_group": "P-1", "property": "orbital make-up of the electronic states", "method": {"name": "r²SCAN+rVV10, with Löwdin's projections of the states", "program": "our DFT code", "known_error": "In our tests on 61 crystals, our DFT code and VASP agreed within 0.05 eV on a centre and 1 point on a share nine times in ten, but another choice of orbitals often changes a share by 10 to 60% of itself, and typically moves a centre by 0.1 eV, or by 0.3 for an early metal's d and 0.7 for a metal's p."}, "notes": ["Our DFT code projects the states on free atoms' orbitals, made orthogonal by Löwdin's method, and our own script averages over energy, so counts and shares are approximate.", "A shell's centre is the mean energy of the middle 80% of its filled states, over all its element's atoms, and its marks are the means around their 10% and 90% points. Its count includes its share of the bonds, so a formally empty shell has one too.", "Energies are from the valence-band top, and states are counted down to −12 eV, or −17 for Rb 4p. A shell may have gaps between its marks, so its centre is a mean and needn't be a level. Weight in a distant band can pull a mark far out, and the centre too.", "The shares of the highest filled and the lowest empty state are means over any states that are degenerate with them. Those within 0.3 eV can differ, since a flatter band nearby can outweigh that state.", "The rest of the states lies in shells that aren't named, such as most elements' outer s, or in no orbital, as between the atoms. Most metals' empty p shells aren't projected on, so their neighbours' counts and shares take in part of that weight.", "These states are calculated without spin–orbit coupling, which would split Rb 4p.", "The remaining notes are on the crystal's structure and ground state.", "The gap in r²SCAN+rVV10 is typically 20 to 30% too narrow, by our tests."], "caution": "Some of these results are doubtful; see the notes after them.", "structure": {"cell": {"a": 7.255, "b": 7.421, "c": 18.232, "alpha": 78.15, "beta": 85.52, "gamma": 71.44}, "sites": [["Rb", "2i", 0.1266, 0.1864, 0.4243], ["Rb", "2i", 0.2174, 0.6594, 0.995], ["C", "2i", 0.0082, 0.7026, 0.7849], ["C", "2i", 0.1955, 0.6359, 0.2467], ["C", "2i", 0.3608, 0.5241, 0.2976], ["C", "2i", 0.3795, 0.1672, 0.6703], ["C", "2i", 0.3997, 0.1626, 0.8593], ["C", "2i", 0.4372, 0.976, 0.0949], ["O", "2i", 0.023, 0.9713, 0.7017], ["O", "2i", 0.1339, 0.3547, 0.5909], ["O", "2i", 0.1464, 0.9149, 0.8124], ["O", "2i", 0.2125, 0.7712, 0.4794], ["O", "2i", 0.3777, 0.1398, 0.5491], ["O", "2i", 0.491, 0.4455, 0.1228], ["N", "2i", 0.0383, 0.5483, 0.1511], ["N", "2i", 0.037, 0.5879, 0.8525], ["N", "2i", 0.0815, 0.3542, 0.2622], ["N", "2i", 0.0636, 0.8756, 0.7648], ["N", "2i", 0.108, 0.5091, 0.2199], ["N", "2i", 0.175, 0.094, 0.0351], ["N", "2i", 0.2627, 0.2275, 0.0251], ["N", "2i", 0.2811, 0.9338, 0.0795], ["N", "2i", 0.29, 0.2261, 0.598], ["N", "2i", 0.2962, 0.2405, 0.7294], ["N", "2i", 0.3537, 0.521, 0.3713], ["N", "2i", 0.3619, 0.6546, 0.661], ["N", "2i", 0.42, 0.9867, 0.2446], ["N", "2i", 0.4301, 0.1564, 0.0625], ["N", "2i", 0.4261, 0.1405, 0.7806], ["N", "2i", 0.4492, 0.9704, 0.3159], ["N", "2i", 0.4694, 0.5922, 0.6046], ["N", "2i", 0.4654, 0.5832, 0.7238], ["H", "2i", 0.0818, 0.7297, 0.2769], ["H", "2i", 0.2368, 0.7217, 0.1957], ["H", "2i", 0.2389, 0.6889, 0.4419], ["H", "2i", 0.3174, 0.7069, 0.5156], ["H", "2i", 0.2614, 0.1392, 0.8783], ["H", "2i", 0.3907, 0.3111, 0.8612], ["H", "2i", 0.4772, 0.3287, 0.1098], ["H", "2i", 0.4678, 0.591, 0.8249]], "relaxed_in": "r²SCAN+rVV10", "starting_structure": "a measured one from the Crystallography Open Database"}, "values": {"filled_shells": {"Rb 4p": {"electrons_per_atom": 6.0, "centre_eV": -7.78, "lower_mark_eV": -8.1, "upper_mark_eV": -7.3}, "C 2p": {"electrons_per_atom": 2.4, "centre_eV": -5.2, "lower_mark_eV": -10.0, "upper_mark_eV": -0.7}, "O 2p": {"electrons_per_atom": 4.6, "centre_eV": -3.0, "lower_mark_eV": -7.8, "upper_mark_eV": -0.5}, "N 2p": {"electrons_per_atom": 3.0, "centre_eV": -3.86, "lower_mark_eV": -9.3, "upper_mark_eV": -0.3}, "H 1s": {"electrons_per_atom": 0.5, "centre_eV": -5.29, "lower_mark_eV": -8.2, "upper_mark_eV": -2.2}}, "shares_within_0.3_eV_of_the_valence_band_top_percent": {"N 2p": 61, "O 2p": 17, "C 2p": 11, "H 1s": 1, "the rest": 10}, "shares_within_0.3_eV_of_the_conduction_band_bottom_percent": {"N 2p": 47, "O 2p": 47, "C 2p": 3, "H 1s": 1, "the rest": 3}, "shares_of_the_highest_filled_state_percent": {"N 2p": 72, "C 2p": 5, "O 2p": 3, "the rest": 20}, "shares_of_the_lowest_empty_state_percent": {"N 2p": 48, "O 2p": 46, "C 2p": 2, "H 1s": 1, "the rest": 2}}, "ground_state": {"method": "r²SCAN+rVV10", "program": "our DFT code", "energy_above_hull_meV_per_atom": 449, "magnetic_order": "none"}, "notes_on_the_results": {"notes": ["What a shell has below the lowest energy that is counted, as in the 2s bands of N, O and F, is left out, so its count can be short. That limit may run through a band here, so the marks and centres of C 2p may depend on it.", "The highest energy at which Rb 4p holds most of the states is −7.47 eV, with no empty range between that and the next filled states.", "The remaining notes are on the crystal's structure and ground state.", "Its volume ends 6% smaller than in the measured structure from which it began."]}, "run_times": {"this_property": ["Our DFT code, r²SCAN+rVV10 single point with density of states (80 atoms, 48 k-points, 256-point k-mesh for the density of states): 20 min on 16 vCPUs (AMD EPYC)."]}}